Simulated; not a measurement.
{"formula": "Sc3InC", "space_group": "Pm-3m", "property": "surface energy and work function", "of": {"face": "(1 1 0)", "termination": "half a plane of Sc, with ScInC at 1.61 Å beneath it as cut"}, "method": {"name": "r²SCAN on a slab", "program": "dft", "known_error": "In our r²SCAN tests, work functions were 0.2 eV too low on average and up to 0.7 (37 faces of 16 crystals), and five elements' mean surface energies within 21% of measurement; compounds' are untested."}, "notes": ["The surface stress is rough: in our test on one face of a metal, it went from 0.8 to 1.9 N/m with the mesh and the thickness.", "The cut leaves half of one plane on each side, and a face that ends in a whole plane can have very different values.", "The cut breaks 27.4 Sc–Sc (3.21 Å), 20.6 Sc–In (3.21 Å) and 6.9 Sc–C (2.27 Å) bonds per nm², for the two new faces together.", "The slab is bare and stoichiometric. A learned potential (PET-OMat) chose its cut and starting positions, from which r²SCAN relaxed it. A reconstruction may have been missed, and no other thickness was tried."], "values": {"surface_energy_J_per_m2": 1.88, "work_function_eV": 2.44, "tensile_surface_stress_averaged_over_directions_N_per_m": 0.7, "outer_atoms_move_out_from_slab_middle_A": {"Sc": -0.37}}, "structure": {"cell": {"a": 4.543}, "sites": [["Sc", "3c", 0, 0.5, 0.5], ["In", "1a", 0, 0, 0], ["C", "1b", 0.5, 0.5, 0.5]], "relaxed_in": "r²SCAN", "starting_structure": "a calculated one from the Materials Project", "slab": {"atoms": 25, "thickness_A": 16.1, "surface_cell": {"a": 4.54, "b": 6.42, "gamma": 90.0}}}, "ground_state": {"method": "r²SCAN", "program": "dft", "energy_above_hull_meV_per_atom": 0, "magnetic_order": "none"}, "notes_on_the_results": {"notes": ["Another cut of this face gives 2.23 J/m², as the mean of its two sides."]}, "run_times": {"this_property": ["The learned potential PET-OMat, first guess at the structure, which DFT may not use (5 atoms): 7 s on 4 vCPUs (Intel Xeon).", "The learned potential PET-OMat, screening and relaxations of candidate slabs, 3 runs (at most 112 atoms): from 39 s (1 face) to 1.8 min (7 faces) on 16 vCPUs (AMD EPYC), summing to 3.2 min.", "r²SCAN relaxation in a fixed cell, 5 runs (cell with vacuum): from 12 s (15 atoms, 64 k-points, 4 steps) to 88 s (60 atoms, 24 k-points, 5 steps) on 16 vCPUs (AMD EPYC), summing to 4.0 min.", "r²SCAN single point, 4 runs: from 16 s (5 atoms, 2,160 k-points) to 45 s (15 atoms, 144 k-points, cell with vacuum) on 4 vCPUs (AMD EPYC), summing to 2.2 min.", "r²SCAN single point, 5 runs: from 28 s (30 atoms, 81 k-points, cell with vacuum) to 67 s (60 atoms, 45 k-points, cell with vacuum) on 16 vCPUs (AMD EPYC), summing to 4.1 min.", "Together these used 3.2 vCPU-hours.", "These runs were for 5 cuts of its faces together."]}}